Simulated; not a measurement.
{"film": "amorphous In–Ga oxide (In:Ga = 1:2)", "defect": "an oxygen vacancy", "method": "Plane-wave PAW DFT in VASP 6.6.1, with the potentials In_d, Ga_d_GW, Zn, O and H, at 450 eV, in a periodic amorphous cell of about 72 metal atoms, made self-consistent at the one k-point (¼, ¼, ¼). Each run begins with a rough one in PBEsol, which in a charged cell gives a BRMIX warning, as it starts from neutral atoms. Every run is a single point at a structure that r²SCAN relaxed in our DFT code, in a cell that a learned potential had quenched. A defect's structure is a minimum from a search about one site. It needn't be the lowest there, nor its charge the stable one. The cell has one defect for about 100 O, and a uniform background cancels any charge. Its O are matched to the perfect film's by the least movement, which also names any vacant site, and a distance from the defect is from the nearest of that site and its H. r²SCAN and LAK are meta-GGAs, and HSE06 is a screened hybrid. A quadrupole coupling, as NMR sees it, is C_Q = eQV_zz/h, where V_zz is the largest principal value in size of the electric field gradient at the nucleus, with the atoms at rest and no spin. η is that tensor's asymmetry, from 0 to 1, and near 1 the sign of C_Q means little. Q is 2.85783 for ²H, −25.58 for ¹⁷O, 772 for ¹¹⁵In, 107 for ⁷¹Ga and 122 for ⁶⁷Zn, in mb (Pyykkö, Mol. Phys. 116, 1328, 2018), the last good to 8%. The cores are frozen, so their polarisation is left out. The atoms described are any H, any hydroxyl's O, the nearest metal to any H on metal and, where electrons are trapped, the nearby metal or pair of metals whose spheres gain most s electrons in r²SCAN. Beside an H, those must also match the metals that hold the electrons in our DFT code. If that leaves no O or no metal, the most changed one is added, which is that within 4 Å whose 1s level the defect moves most, up or down. In, Ga and Zn count as bonded to O within 2.65, 2.35 and 2.5 Å, and to H within 2.45, 2.2 and 2.25, and H to O within 1.3.", "film's_making": "The film is modelled by 8 cubic, periodic and stoichiometric cells of 180 atoms, with no surface and no hydrogen of their own. A learned potential cooled each from a melt, at 10 K/ps from 1,900 to 700 K, at no pressure. r²SCAN relaxed the cells to zero pressure, though a cube keeps a shear stress of about 1 GPa, and aged them: it put a vacancy (neutral, and +2) or a proton at each O, or a hydride beside each metal atom, relaxed, undid that and relaxed again, and kept any form that was over 0.04 eV lower with no O–O or metal–metal bond. A wider search can still find lower ones. A sputtered or ALD film isn't made so, and its structure may differ.", "known_errors": "Against PySCF's r²SCAN with all electrons in 11 small molecules, the gradients at In, Ga and Zn were on average 10 to 12% too small with the usual potentials, and 2 to 4% with semicore ones, which free the next s and p shells. With either they were about 4% too small at O, and 3% too large at H. In four cells of amorphous InGaZnO₄, semicore potentials raised In's by 10%, Ga's by 9% and Zn's by 4%. No value here is corrected for that. In five defects' cells with the usual potentials, a cutoff of 600 eV or four k-points moved an element's in r²SCAN by under 1% on average. No larger cell was tried, and no second code has repeated a film.", "lab_check": "Against seven measured couplings of Zn, Ga and O in crystalline oxides and hydroxides, r²SCAN's median miss was 20%, which misses our bar of 15%, LAK's 20% and HSE06's 18%. r²SCAN's were 20 to 26% too small at three Ga, 43% at the one Zn, and up to 17% too large at three O. With semicore potentials, which we tried afterwards, its median miss was 18%. We found none at In or H, or in a film.", "series": "Quadrupole couplings: oxygen vacancies in amorphous In–Ga oxide (In:Ga = 1:2)", "cell": {"name": "cell 2, site 164", "atoms_with_no_defect": "In24 Ga48 O108", "side_Å": 13.1, "film's_density_g/cm³": 5.82}, "charge": "+2", "metals_about_the_vacant_site_in_the_perfect_film": "In2Ga", "atoms_within_4_Å_of_the_defect_or_described_below,_by_their_numbers_in_this_cell,_xyz_in_Å": "the vacant site: 0.00 0.00 0.00; O 102: 1.51 1.19 0.51; Ga 46: 1.81 -0.49 0.97; O 164: -2.14 0.61 -0.05; In 7: -0.69 2.28 0.18; In 1: -2.23 -1.43 0.46; O 163: 1.71 -0.04 -2.19; O 97: 1.01 -0.74 2.55; Ga 35: 0.15 0.67 -2.95; O 167: 2.42 -1.86 -0.05; O 171: -0.26 2.27 -2.09; O 144: -1.42 -0.25 -2.84; O 78: -2.09 -0.51 2.52; Ga 69: 2.05 -1.87 -1.91; O 178: -1.61 2.06 2.23; In 21: -0.52 0.59 3.58; Ga 68: -3.05 0.25 -2.02; O 84: 0.98 3.54 -0.14; Ga 24: -3.19 1.08 1.63; Ga 25: 2.82 2.51 0.20; O 157: 0.62 -2.62 -2.80; O 166: -1.80 -3.18 1.35; O 79: 0.60 -3.90 0.37; O 134: -3.53 -1.38 -1.18", "nuclei": [{"nucleus": "¹⁷O of atom 134", "is": "the most changed O within 4 Å", "neighbours_(and_how_many_O_each_metal_has)": "Ga at 1.89 Å (5 O), Ga at 2.07 Å (5 O), In at 2.09 Å (5 O), In at 2.22 Å (6 O)", "from_the_defect_Å": 3.97, "in_the_perfect_film": "Ga at 1.98 Å (6 O), In at 2.12 Å (5 O), In at 2.12 Å (5 O), Ga at 2.34 Å (5 O)", "moved_from_there_Å": 0.48, "in_the_perfect_film_in_r²SCAN": {"C_Q_MHz": -3.52, "η": 0.79}, "C_Q_MHz": {"r²SCAN": 1.92, "LAK": 1.76, "HSE06": 2.06}, "η": {"r²SCAN": 0.51, "LAK": 0.44, "HSE06": 0.53}}, {"nucleus": "⁷¹Ga of atom 46", "is": "the most changed metal within 4 Å", "neighbours": "O at 1.77, 1.78 and 1.82 Å; nearest metal Ga at 3.20 Å", "from_the_defect_Å": 2.11, "in_the_perfect_film": "O at 1.82, 1.84, 1.85 and 1.90 Å; nearest metal Ga at 3.07 Å", "moved_from_there_Å": 0.3, "in_the_perfect_film_in_r²SCAN": {"C_Q_MHz": -13.0, "η": 0.84}, "C_Q_MHz": {"r²SCAN": 61.1, "LAK": 61.0, "HSE06": 63.6}, "η": {"r²SCAN": 0.09, "LAK": 0.09, "HSE06": 0.1}}], "other_atoms_within_4_Å": {"columns": "the atom (and its neighbours), its distance from the defect in Å, C_Q in MHz in the perfect film in r²SCAN, the same here in r²SCAN, LAK and HSE06, and η here in r²SCAN", "rows": ["O 102 (InGa2, was Ga3) 1.99 6.26 6.50 6.13 6.70 0.32", "O 164 (In2Ga2) 2.22 2.40 2.10 2.00 2.22 0.84", "In 7 (6 O) 2.39 138 -192 -190 -203 0.45", "In 1 (5 O) 2.69 309 376 369 396 0.93", "O 163 (Ga3) 2.78 6.68 6.05 5.68 6.25 0.20", "O 97 (In2Ga) 2.84 5.89 5.39 4.97 5.64 0.56", "Ga 35 (4 O) 3.03 -16.3 10.5 10.4 10.8 0.72", "O 167 (InGa2) 3.05 6.43 6.12 5.74 6.32 0.81", "O 171 (In2Ga2) 3.10 -2.55 -2.21 -2.09 -2.29 0.36", "O 144 (InGa2) 3.18 5.09 4.42 4.08 4.63 0.61", "O 78 (In3Ga) 3.31 -2.26 2.99 2.78 3.23 0.72", "Ga 69 (4 O) 3.37 -15.5 -11.7 -11.7 -12.3 0.95", "O 178 (In3Ga) 3.44 2.16 2.00 1.99 2.00 0.86", "In 21 (6 O) 3.66 170 172 167 181 0.45", "Ga 68 (5 O, was 6 O) 3.67 -16.1 -22.6 -22.8 -23.4 0.21", "O 84 (In2Ga2) 3.68 1.89 2.56 2.50 2.64 0.17", "Ga 24 (5 O) 3.75 20.6 23.1 23.3 23.7 0.36", "Ga 25 (5 O) 3.78 -15.5 18.5 18.8 19.1 0.77", "O 157 (InGa2) 3.88 -5.28 -5.81 -5.47 -5.97 0.82", "O 166 (In2Ga) 3.89 -4.53 -5.05 -4.75 -5.23 0.68", "O 79 (In2Ga) 3.96 4.35 3.71 3.43 3.88 0.54"]}, "run_times": ["r²SCAN ground state, with core levels and field gradients, in VASP, 2 runs (179 to 180 atoms): 681 to 780 s each on 16 vCPUs (AMD EPYC, Intel Xeon).", "LAK ground state, with core levels and field gradients, in VASP (179 atoms): 835 s on 16 vCPUs (AMD EPYC).", "HSE06 ground state, with core levels and field gradients, in VASP (179 atoms): 5,071 s on 16 vCPUs (AMD EPYC)."]}